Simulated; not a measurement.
{"formula": "TaPd12Au3", "space_group": "P4/mmm", "property": "plasma frequency and Fermi velocity", "method": {"name": "r²SCAN", "program": "The DFT code and BoltzTraP2 26.3.1", "known_error": "In our tests on 28 metals, its plasma frequencies missed the measured ones by 13% in the median and were mostly too high, most of all in the magnets Fe and FeSn, at 1.7 and 2.6 times the measured."}, "notes": ["BoltzTraP2 interpolated the bands from 10008 irreducible k-points. The sums over the Fermi surface are at 300 K, without spin–orbit coupling. The plasma frequency is Drude's, unscreened. All electrons are taken to have one mean free path λ, which isn't calculated. Correlations that make electrons heavier are left out.", "These are the figures of the magnetic order that is given, and can change much with that order."], "caution": "The crystal's structure or ground state is in some doubt; see the notes after the results.", "values": {"plasma_frequency_eV": 3.91, "rms_fermi_velocity_1e5_m_per_s": 3.5, "resistivity_times_mean_free_path_1e-16_ohm_m2": 14.0, "lowest_plasma_frequency_eV": 3.3, "highest_plasma_frequency_eV": 4.19, "resistivity_times_mean_free_path_along_best_axis_1e-16_ohm_m2": 12.3, "resistivity_times_mean_free_path_along_worst_axis_1e-16_ohm_m2": 19.2, "spin_polarisation_of_current_percent": 3}, "structure": {"cell": {"a": 3.953, "c": 15.842}, "sites": [["Ta", "1a", 0, 0, 0], ["Pd", "1c", 0.5, 0.5, 0], ["Pd", "1d", 0.5, 0.5, 0.5], ["Pd", "2h", 0.5, 0.5, 0.2473], ["Pd", "4i", 0, 0.5, 0.1185], ["Pd", "4i", 0, 0.5, 0.3749], ["Au", "1b", 0, 0, 0.5], ["Au", "2g", 0, 0, 0.249]], "relaxed_in": "r²SCAN", "starting_structure": "a calculated one from the Alexandria database"}, "ground_state": {"method": "r²SCAN", "program": "dft", "energy_above_hull_meV_per_atom": 22, "magnetic_order": "ferromagnetic", "kind_of_order_is_decided_in_this_method": false}, "notes_on_the_results": {"notes": ["The plasma frequency is 4.19 eV in the ab plane and 3.30 along c, with a root mean square of 3.91.", "The resistivity times λ is 12.3 × 10⁻¹⁶ Ω m² in the ab plane and 19.2 along c, with a harmonic mean of 14.0.", "The mean plasma frequency is 2.81 eV for the majority spin and 2.72 eV for the minority spin, which add in squares. In these sums the two spins have 0.31 and 0.43 states per eV and atom, with root-mean-square velocities of 3.88 and 3.20 × 10⁵ m/s. With one relaxation time, the current's spin polarisation is 3%, in favour of the majority spin.", "The remaining notes are on the crystal's structure and ground state.", "The magnetic order is undecided, since the lowest states are too close to rank with confidence. DFT often gives a metal weak moments that the real one lacks, so this one's may not be real."]}, "run_times": {"this_property": ["r²SCAN single point with band energies, 73 runs (16 atoms, 1,152 k-points, spin-polarised): from 61 s (bands at 44 k-points) to 4.4 min (bands at 270 k-points) on 16 vCPUs, summing to 2.6 h.", "BoltzTraP2, band interpolation and Boltzmann transport, 5 runs (16 atoms, 31 bands): from 6 s (44 irreducible k-points) to 28 s (1,356 irreducible k-points) on 4 vCPUs (AMD EPYC), summing to 65 s.", "BoltzTraP2, band interpolation and Boltzmann transport, 2 runs (16 atoms, 31 bands): 95 s (3,750 irreducible k-points) and 8.6 min (10,008 irreducible k-points) on 32 vCPUs.", "Together these used 47 vCPU-hours."]}}